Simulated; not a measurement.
{"title": "On HfF₄(100) with one added HfF₄ unit, one Hf atom takes 3 NMe₂ in exchange for the surface's halide", "sort": "ligand exchange", "process": "A model of a step in thermal atomic layer etching. Materials and reagents are varied systematically, so this pair needn't be a known or workable etch.", "surface": "HfF₄(100) with one added HfF₄ unit. The reacting atom is the added Hf. As prepared it has 6 F as neighbours, of which 2 F are terminal. But the starting surface here is a rebuilt form that a search found, 0.09 eV below the prepared one in r²SCAN+rVV10, in which the Hf atom has 6 F as neighbours.", "notation": "Each energy is that of its equation's right side less the left, so it's negative where energy is released. What isn't in square brackets is a gas. NMe₂ is dimethylamide.", "series": [{"series": "On fluorides and fluorinated surfaces, a metal atom takes 3 NMe₂ in exchange for the surface's halide", "what_changes": "the surface", "here": "HfF₄(100) with one added HfF₄ unit"}, {"series": "On surfaces of HfF₄, a metal atom takes 3 NMe₂ in exchange for the surface's halide", "what_changes": "the face or the site", "here": "HfF₄(100) with one added HfF₄ unit"}, {"series": "On HfF₄(100) with one added HfF₄ unit, one Hf atom takes 3 of an anionic ligand in exchange for the surface's halide", "what_changes": "the ligand", "here": "NMe₂"}, {"series": "On HfF₄(100) with one added HfF₄ unit, one Hf atom takes one NMe₂ after another", "what_changes": "their number", "here": 3}], "method": {"slab": "The slab was cut from the crystal, at r²SCAN+rVV10's lattice, as a stoichiometric and nonpolar one whose ending the learned potential PET-MAD chose. Both its sides were relaxed in r²SCAN+rVV10 before its lowest atoms were held. One formula unit was then put on top, in the lowest place that the potential found, as a model of a rough surface. A search with that potential then led to a lower form of its top, which DFT confirmed and relaxed. For this record DFT relaxed all but the 54 held atoms of the slab's 165 (Hf₃₃F₁₃₂), in a periodic cell of 12.51 by 12.51 Å at 104° (1.52 nm²) that is 35 Å high.", "dft": "Plane-wave PAW DFT in our DFT code, with a cutoff of 570 eV (around which the plane waves fade out), the Γ point alone, Gaussian smearing of 0.02 eV and a dipole correction. Each gas is one molecule in a box, at the same cutoff. Structures were converged on r²SCAN+rVV10's own forces, to 0.03 eV/Å unless a doubt says otherwise, by our optimiser, in which a learned potential only chooses the next point. Each energy is then a single point with a search for lower electronic states, magnetic ones included. The values in HSE06-D3(BJ), rev-vdW-DF2, RPBE and ωB97M-V are such single points on r²SCAN+rVV10's structures, and not those methods' own minima or saddles. RPBE has no dispersion term, so can put a state that dispersion binds, as it does a large adsorbed molecule, far too high.", "search": "Each changed surface was searched with the potential PET-MAD-S 1.6, learned from r²SCAN without spin, with D3(BJ) added, in 432 to 480 relaxations from random starts, short hot dynamics, ligands placed anew and hops of anions. Only forms in which every ligand is whole and bonded to the reacting atom, and no other metal atom has moved by over 1.6 Å, were counted. Those counts include a deeper search, from new starts and with more moves of anions, for the surface with 2 NMe₂ on its Hf atom and 2 F fewer, the surface with 3 NMe₂ on its Hf atom and 3 F fewer and the surface without its Hf atom and 4 F. For the surface with 3 NMe₂ on its Hf atom and 3 F fewer, DFT also relaxed a form that was found from another start, or on the matching slab of Zr. The vacancy was also searched without the limit on moves, which gained 0.1 eV at most. More starts were then made from these states' forms and their relatives' (with other ligands, or more or fewer, on this slab or a like one), and most were first relaxed and ranked with a second learned potential. Such a start led DFT to the given form of [the starting surface] and [the surface with 2 NMe₂ on its Hf atom and 2 F fewer]. This record's counts and times leave out that ranking, and the starts that weren't kept. Molecules' shapes and spins were searched with the learned potential OrbMol-v2. DFT relaxed the lowest one or few of each, and its own lowest is given. A lower form may exist.", "crystal": "The bulk crystal is HfF₄ in the space group C2/c, relaxed in r²SCAN+rVV10, with a 3×3×4 mesh of k-points."}, "known_errors": ["This sort missed our check against the temperatures at which chlorosilanes and TiCl₄ begin to etch fluoride powders, which tests only an order. Over 17 cases, the energy of an atom's whole removal from one flat face in r²SCAN+rVV10 put 28 of 38 like pairs (74%) in the measured order, where the mark was 75% and chance gives 50%. Those cases rest on seven slabs, and no other ligand or sort of surface was tested.", "A search with twice the effort and another seed led DFT to a form of one of the changed surfaces over 0.1 eV lower in 11 of 46 repeated cases (by up to 1.33 eV). Those repeats were made without any deeper search. On halides, slabs with 1.5 to 2.1 times the atoms changed 12 cases' energies by 0.076 eV on average (2.1% of their mean size), and by at most 0.22. VASP, on the same structures and where it found the same total moments, changed 26 cases' energies by 0.035 eV on average (1.3% of their mean size), and by at most 0.18. A finer k-mesh changed 24 cases' energies by 0.007 eV on average (0.2% of their mean size), and by at most 0.08.", "With two or more ligands on the atom, one search alone can miss a far lower form. ", "Molecules and crystals passed our check of the changes between like cases, against measured or tabulated enthalpies, which include the vibrations that these energies lack. r²SCAN+rVV10's mean errors, with their shares of the enthalpies' mean size, were 0.17 eV (5%) for 19 sublimations of halides, 0.10 eV (9%) for 13 gaseous dimers and adducts, 0.31 eV (33%) for 9 gas reactions that each exchange two to four F for Cl (half of it from InF₃ alone) and 0.33 eV (35%) for 4 reactions that form gaseous acetylacetonates. In the first two groups its values mostly lie above the enthalpies. On r²SCAN+rVV10's structures the four shares were 4, 8, 50 and 52% in HSE06-D3(BJ); 11, 10, 39 and 46% in rev-vdW-DF2; 43, 42, 41 and 53% in RPBE; 4, 5, 35 and 24% in ωB97M-V.", "Energies are electronic ones, extrapolated to no smearing, with no zero-point, thermal or entropy terms and no spin–orbit coupling. They hold for this slab and coverage, and the slab's size wasn't varied for this case.", "These are differences between minima. No barrier was calculated, nor any decomposition of the ligands, and each gas is the one written molecule, though some would condense or form larger ones."], "values": [{"quantity": "energy to take up the last ligand from its acid", "definition": "[the surface with 2 NMe₂ on its Hf atom and 2 F fewer] + HNMe₂ → [the surface with 3 NMe₂ on its Hf atom and 3 F fewer] + HF", "eV": {"r²SCAN+rVV10": 1.06, "HSE06-D3(BJ)": 0.98, "rev-vdW-DF2": 1.03, "RPBE": 1.47, "ωB97M-V": 1.01}, "agreement": "The 4 methods with dispersion agree on the sign, and span 0.08 eV, or 8% of r²SCAN+rVV10's value. RPBE, without dispersion, has the same sign as r²SCAN+rVV10."}, {"quantity": "energy for the atom to leave with its ligands", "definition": "[the surface with 3 NMe₂ on its Hf atom and 3 F fewer] → [the surface without its Hf atom and 4 F] + HfF(NMe₂)₃", "eV": {"r²SCAN+rVV10": 3.4, "HSE06-D3(BJ)": 3.03, "rev-vdW-DF2": 2.58, "RPBE": 0.05, "ωB97M-V": 3.45}, "agreement": "The 4 methods with dispersion agree on the sign, and span 0.87 eV, or 26% of r²SCAN+rVV10's value. RPBE, without dispersion, has the same sign as r²SCAN+rVV10."}, {"quantity": "energy for the atom to leave as its plain halide", "definition": "[the starting surface] → [the surface without its Hf atom and 4 F] + HfF₄", "eV": {"r²SCAN+rVV10": 2.21, "HSE06-D3(BJ)": 1.61, "rev-vdW-DF2": 1.27, "RPBE": -0.78, "ωB97M-V": 2.27}, "agreement": "The 4 methods with dispersion agree on the sign, and span 1.00 eV, or 45% of r²SCAN+rVV10's value. RPBE, without dispersion, has the opposite sign to r²SCAN+rVV10."}, {"quantity": "energy of the whole removal from this site", "definition": "[the starting surface] + 3 HNMe₂ → [the surface without its Hf atom and 4 F] + HfF(NMe₂)₃ + 3 HF", "eV": {"r²SCAN+rVV10": 5.66, "HSE06-D3(BJ)": 4.88, "rev-vdW-DF2": 4.57, "RPBE": 2.97, "ωB97M-V": 5.7}, "agreement": "The 4 methods with dispersion agree on the sign, and span 1.13 eV, or 20% of r²SCAN+rVV10's value. RPBE, without dispersion, has the same sign as r²SCAN+rVV10."}, {"quantity": "energy of the whole removal from the bulk crystal", "definition": "[one Hf atom's share of the bulk crystal] + 3 HNMe₂ → HfF(NMe₂)₃ + 3 HF", "eV": {"r²SCAN+rVV10": 6.17, "HSE06-D3(BJ)": 5.65, "rev-vdW-DF2": 5.28, "RPBE": 4.24, "ωB97M-V": 6.2}, "agreement": "The 4 methods with dispersion agree on the sign, and span 0.92 eV, or 15% of r²SCAN+rVV10's value. RPBE, without dispersion, has the same sign as r²SCAN+rVV10."}, {"quantity": "energy to take up the last ligand from another reagent", "definition": "[the surface with 2 NMe₂ on its Hf atom and 2 F fewer] + Ga(NMe₂)₃ → [the surface with 3 NMe₂ on its Hf atom and 3 F fewer] + GaF(NMe₂)₂", "eV": {"r²SCAN+rVV10": 0.32, "HSE06-D3(BJ)": 0.29, "rev-vdW-DF2": 0.34, "RPBE": 0.56, "ωB97M-V": 0.31}, "agreement": "The 4 methods with dispersion agree on the sign, and span 0.05 eV, or 16% of r²SCAN+rVV10's value. RPBE, without dispersion, has the same sign as r²SCAN+rVV10."}, {"quantity": "energy of the whole removal from this site by that reagent", "definition": "[the starting surface] + 3 Ga(NMe₂)₃ → [the surface without its Hf atom and 4 F] + HfF(NMe₂)₃ + 3 GaF(NMe₂)₂", "eV": {"r²SCAN+rVV10": 3.45, "HSE06-D3(BJ)": 2.83, "rev-vdW-DF2": 2.49, "RPBE": 0.24, "ωB97M-V": 3.6}, "agreement": "The 4 methods with dispersion agree on the sign, and span 1.11 eV, or 32% of r²SCAN+rVV10's value. RPBE, without dispersion, has the same sign as r²SCAN+rVV10."}], "notes": ["HSE06-D3(BJ), rev-vdW-DF2 and above all RPBE put the prepared surface below the rebuilt one, which shifts their values wherever only one side is rebuilt.", "With 2 NMe₂, the Hf atom has moved 2.1 Å from its place in the rebuilt surface.", "With 3 NMe₂, the Hf atom has moved 2.3 Å from its place in the rebuilt surface, and is already partly removed."], "states": {"about": "All of these are r²SCAN+rVV10's, unless a key names another method. An atom's number is its place in the cell, and a bonded neighbour is any atom within about 1.3 times the sum of the covalent radii. A slab's gap and edges are those of the whole thin slab at its k-points, surface states and underside included, so they aren't the material's own. Where a molecule has no bound empty level, its LUMO is a state of its box. The dipole is the whole cell's, and is positive where its positive end is on top. Numbers differ from state to state. Positions are those of the reacting atom, its ligands and their bonded neighbours, or of the atoms around a vacancy, with the vacuum along +z.", "each": [{"state": "the starting surface", "formula": "Hf₃₃F₁₃₂", "other_starts_relaxed_by_dft_lie_higher_by_eV": [0.09], "bonded_neighbours_Å": {"Hf161": "F165 1.88, F150 1.98, F163 2.03, F162 2.05, F144 2.06, F164 2.07"}, "bonds_that_tie_it_to_the_surface_Å": {"Hf161": [1.98, 2.03, 2.05, 2.06, 2.07]}, "bader_charges_e": {"Hf161": 2.91}, "gap_eV": {"r²SCAN+rVV10": 5.83, "HSE06-D3(BJ)": 7.43}, "band_edges_from_the_vacuum_eV": {"r²SCAN+rVV10": {"highest_filled": -10.15, "lowest_empty": -4.32}, "HSE06-D3(BJ)": {"highest_filled": -11.32, "lowest_empty": -3.89}}, "dipole_e_Å": 0.37, "positions_Å": "F144 2.66 -0.51 17.29; F150 2.11 -2.61 18.68; Hf161 2.89 -0.89 19.29; F162 3.44 1.08 19.09; F163 0.98 -0.21 19.30; F164 4.79 -1.47 18.71; F165 3.14 -1.11 21.14"}, {"state": "the surface with 2 NMe₂ on its Hf atom and 2 F fewer", "formula": "Hf₃₃C₄H₁₂N₂F₁₃₀", "other_starts_relaxed_by_dft_lie_higher_by_eV": [0.77, 1.07, 1.11, 1.12, 1.18], "bonded_neighbours_Å": {"Hf159": "F163 1.89, F160 1.92, F161 2.18, F144 2.21, F133 2.43, N173 2.20, N164 2.26"}, "bonds_that_tie_it_to_the_surface_Å": {"Hf159": [2.18, 2.21, 2.43]}, "ligands'_bonds_to_metal_atoms_Å": ["NMe₂: N164–Hf24 2.16, N164–Hf159 2.26", "NMe₂: N173–Hf25 2.23, N173–Hf159 2.20"], "rise_from_its_starting_place_Å": 0.91, "bader_charges_e": {"Hf159": 2.72, "N164": -1.28, "N173": -1.27, "sum over the ligands": -0.97}, "gap_eV": {"r²SCAN+rVV10": 3.25, "HSE06-D3(BJ)": 4.39}, "dipole_e_Å": 0.6}, {"state": "the surface with 3 NMe₂ on its Hf atom and 3 F fewer", "formula": "Hf₃₃C₆H₁₈N₃F₁₂₉", "other_starts_relaxed_by_dft_lie_higher_by_eV": [1.12, 1.2, 1.23, 1.28], "bonded_neighbours_Å": {"Hf161": "F145 1.92, F150 2.20, F144 2.23, F133 2.45, N163 2.00, N181 2.23, N172 2.28"}, "bonds_that_tie_it_to_the_surface_Å": {"Hf161": [2.2, 2.23, 2.45]}, "ligands'_bonds_to_metal_atoms_Å": ["NMe₂: N163–Hf161 2.00", "NMe₂: N172–Hf24 2.15, N172–Hf161 2.28", "NMe₂: N181–Hf25 2.22, N181–Hf161 2.23"], "rise_from_its_starting_place_Å": 1.02, "bader_charges_e": {"Hf161": 2.61, "N163": -1.27, "N172": -1.28, "N181": -1.27, "sum over the ligands": -1.49}, "gap_eV": {"r²SCAN+rVV10": 1.51, "HSE06-D3(BJ)": 2.54}, "band_edges_from_the_vacuum_eV": {"r²SCAN+rVV10": {"highest_filled": -5.36, "lowest_empty": -3.85}, "HSE06-D3(BJ)": {"highest_filled": -5.99, "lowest_empty": -3.44}}, "dipole_e_Å": 0.76, "positions_Å": "Hf24 3.05 2.66 17.85; Hf25 -0.59 0.45 18.01; F133 1.10 1.95 18.24; F144 3.41 0.86 18.73; F145 1.46 1.67 22.02; F150 1.14 -0.51 18.75; Hf161 1.83 0.87 20.31; N163 2.79 -0.60 21.28; C164 3.45 -1.68 20.55; C165 2.98 -0.76 22.71; H166 3.31 -1.58 19.48; H167 3.03 -2.66 20.84; H168 4.52 -1.70 20.75; H169 2.50 0.05 23.25; H170 2.55 -1.72 23.05; H171 4.05 -0.77 22.96; N172 2.76 2.92 19.96; C173 4.03 3.02 20.71; C174 1.89 4.06 20.31; H175 4.71 2.21 20.43; H176 3.83 2.95 21.79; H177 4.54 3.97 20.52; H178 1.52 3.95 21.34; H179 1.01 4.08 19.65; H180 2.42 5.01 20.22; N181 -0.39 0.76 20.19; C182 -1.11 1.94 20.71; C183 -0.84 -0.42 20.95; H184 -0.93 2.04 21.79; H185 -2.18 1.84 20.53; H186 -0.77 2.85 20.22; H187 -0.65 -0.27 22.02; H188 -0.30 -1.32 20.64; H189 -1.91 -0.58 20.81"}, {"state": "HNMe₂", "formula": "C₂H₇N", "bonded_neighbours_Å": {"H1": "N2 1.01"}, "bader_charges_e": {"H1": 0.34, "N2": -1.03}}, {"state": "HF", "formula": "HF", "bonded_neighbours_Å": {"H1": "F2 0.92"}, "bader_charges_e": {"H1": 0.72, "F2": -0.72}}, {"state": "the surface without its Hf atom and 4 F", "formula": "Hf₃₂F₁₂₈", "other_starts_relaxed_by_dft_lie_higher_by_eV": [0.29], "bonded_neighbours_Å": {"F144": "Hf24 1.88", "F149": "Hf32 1.87", "F160": "Hf29 1.87", "Hf24": "F144 1.88, F145 1.91, F123 2.11, F118 2.12, F132 2.16, F117 2.19, F133 2.23", "Hf25": "F143 1.87, F133 2.01, F119 2.02, F110 2.02, F124 2.04, F116 2.11", "Hf32": "F149 1.87, F111 2.06, F138 2.06, F135 2.07, F115 2.09, F140 2.13, F137 2.18", "Hf27": "8 F at 2.06 to 2.13"}, "gap_eV": {"r²SCAN+rVV10": 6.04, "HSE06-D3(BJ)": 7.61}, "dipole_e_Å": 0.0, "positions_Å": "Hf24 2.93 2.69 17.87; Hf25 -0.49 0.46 17.83; Hf27 2.47 -0.37 15.09; Hf32 2.19 -4.04 16.97; F144 3.65 1.93 19.43; F149 2.15 -3.84 18.83; F160 5.85 -2.02 18.85"}, {"state": "HfF(NMe₂)₃", "formula": "HfC₆H₁₈N₃F", "bonded_neighbours_Å": {"Hf1": "F2 1.93, N3 2.02, N21 2.02, N12 2.02"}, "bader_charges_e": {"Hf1": 2.47, "F2": -0.75, "N3": -1.27, "N12": -1.27, "N21": -1.27}, "homo_lumo_gap_eV": {"r²SCAN+rVV10": 4.82, "HSE06-D3(BJ)": 5.19}, "positions_Å": "Hf1 9.90 9.03 9.79; F2 10.90 7.63 8.92; N3 8.02 8.43 10.21; C4 7.94 7.15 10.89; C5 6.72 8.98 9.92; H6 7.41 6.40 10.29; H7 7.43 7.22 11.86; H8 8.95 6.75 11.08; H9 6.13 9.15 10.84; H10 6.13 8.31 9.28; H11 6.82 9.94 9.41; N12 10.77 9.58 11.52; C13 12.20 9.84 11.42; C14 10.29 9.68 12.88; H15 12.54 9.74 10.38; H16 12.79 9.15 12.03; H17 12.44 10.87 11.74; H18 9.22 9.46 12.92; H19 10.81 8.98 13.55; H20 10.44 10.69 13.29; N21 9.77 10.67 8.62; C22 10.09 12.06 8.83; C23 9.35 10.40 7.26; H24 9.22 12.71 8.65; H25 10.90 12.40 8.16; H26 10.42 12.22 9.86; H27 10.12 10.66 6.53; H28 8.43 10.95 7.00; H29 9.13 9.33 7.12"}, {"state": "HfF₄", "formula": "HfF₄", "bonded_neighbours_Å": {"Hf1": "F5 1.89, F2 1.89, F4 1.89, F3 1.89"}, "bader_charges_e": {"Hf1": 2.78, "F5": -0.69}}, {"state": "Ga(NMe₂)₃", "formula": "GaC₆H₁₈N₃", "bonded_neighbours_Å": {"Ga1": "N11 1.81, N20 1.81, N2 1.81"}, "bader_charges_e": {"Ga1": 1.65, "N20": -1.27}}, {"state": "GaF(NMe₂)₂", "formula": "GaC₄H₁₂N₂F", "bonded_neighbours_Å": {"Ga1": "F2 1.76, N3 1.79, N12 1.79"}, "bader_charges_e": {"Ga1": 1.75, "F2": -0.75, "N12": -1.28}}]}, "run_times": ["r²SCAN+rVV10 relaxation in our DFT code, with the learned potential PET-MAD choosing the steps, 17 runs (160 to 189 atoms): 95 to 1,098 s each on 16 vCPUs (AMD EPYC, AMD EPYC 9755, Intel Xeon, Intel Xeon 6975P-C).", "r²SCAN+rVV10 single point in our DFT code, with a search for lower electronic states, 17 runs (160 to 189 atoms): 225 to 1,234 s each on 16 vCPUs (AMD EPYC, AMD EPYC 9755, Intel Xeon).", "search for low forms with the learned potential PET-MAD and D3(BJ), 9 runs (160 to 189 atoms): 3,194 to 6,124 s each on 16 vCPUs (AMD EPYC).", "search for low forms with the learned potential PET-MAD and D3(BJ) (165 atoms): 3,298 s on 32 vCPUs (AMD EPYC).", "rev-vdW-DF2 single point in our DFT code, with a search for lower electronic states, 5 runs (160 to 189 atoms): 105 to 273 s each on 16 vCPUs (AMD EPYC, AMD EPYC 9755, Intel Xeon).", "RPBE single point in our DFT code, with a search for lower electronic states, 5 runs (160 to 189 atoms): 76 to 244 s each on 16 vCPUs (AMD EPYC, AMD EPYC 9755).", "HSE06-D3(BJ) single point in our DFT code, with a search for lower electronic states, 3 runs (165 to 189 atoms): 26 to 39 s each on one H100.", "ωB97M-V single point in our DFT code, with a search for lower electronic states, 3 runs (165 to 189 atoms): 86 to 113 s each on one H100.", "search for a molecule's low forms with the learned potential OrbMol-v2, 6 runs (2 to 29 atoms): 16 to 224 s each on 8 vCPUs (AMD EPYC, Intel Xeon).", "r²SCAN+rVV10 relaxation of a molecule in our DFT code, with the learned potential OrbMol-v2 choosing the steps, 6 runs (2 to 29 atoms): 12 to 104 s each on 16 vCPUs (AMD EPYC).", "r²SCAN+rVV10 single point of a molecule in our DFT code, with a search for lower electronic states, 3 runs (2 to 10 atoms): 32 to 57 s each on 8 vCPUs (AMD EPYC).", "rev-vdW-DF2 single point of a molecule in our DFT code, with a search for lower electronic states, 3 runs (2 to 10 atoms): 18 to 26 s each on 8 vCPUs (AMD EPYC).", "RPBE single point of a molecule in our DFT code, with a search for lower electronic states, 3 runs (2 to 10 atoms): 9 to 13 s each on 8 vCPUs (AMD EPYC).", "HSE06-D3(BJ) single point of a molecule in our DFT code, with a search for lower electronic states, 2 runs (2 to 10 atoms): 19 to 29 s each on 8 vCPUs (AMD EPYC).", "ωB97M-V single point of a molecule in our DFT code, with a search for lower electronic states, 2 runs (2 to 10 atoms): 66 to 83 s each on 8 vCPUs (AMD EPYC).", "HSE06-D3(BJ) single point in our DFT code, with a search for lower electronic states, 2 runs (160 atoms): 26 to 27 s each on one H200.", "ωB97M-V single point in our DFT code, with a search for lower electronic states, 2 runs (160 atoms): 71 to 72 s each on one H200.", "r²SCAN+rVV10 single point of a molecule in our DFT code, with a search for lower electronic states, 3 runs (20 to 29 atoms): 36 to 203 s each on 16 vCPUs (AMD EPYC, Intel Xeon).", "rev-vdW-DF2 single point of a molecule in our DFT code, with a search for lower electronic states, 3 runs (20 to 29 atoms): 24 to 49 s each on 16 vCPUs (AMD EPYC).", "RPBE single point of a molecule in our DFT code, with a search for lower electronic states, 3 runs (20 to 29 atoms): 15 to 23 s each on 16 vCPUs (AMD EPYC).", "HSE06-D3(BJ) single point of a molecule in our DFT code, with a search for lower electronic states, 4 runs (5 to 29 atoms): 11 to 19 s each on one H200.", "ωB97M-V single point of a molecule in our DFT code, with a search for lower electronic states, 3 runs (20 to 29 atoms): 17 to 29 s each on one H200.", "ωB97M-V single point of a molecule in our DFT code, with a search for lower electronic states (5 atoms): 17 s on one H100.", "r²SCAN+rVV10 single point of the bulk crystal in our DFT code, with a search for lower electronic states (30 atoms): 32 s on 16 vCPUs (AMD EPYC).", "rev-vdW-DF2 single point of the bulk crystal in our DFT code, with a search for lower electronic states (30 atoms): 13 s on 16 vCPUs (AMD EPYC).", "RPBE single point of the bulk crystal in our DFT code, with a search for lower electronic states (30 atoms): 12 s on 16 vCPUs (AMD EPYC).", "HSE06-D3(BJ) single point of the bulk crystal in our DFT code, with a search for lower electronic states (30 atoms): 26 s on one H200.", "ωB97M-V single point of the bulk crystal in our DFT code, with a search for lower electronic states (30 atoms): 43 s on one H200."]}